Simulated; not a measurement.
{"formula": "Y2Ge3", "space_group": "P4/mbm", "property": "electric field gradients and quadrupole couplings", "method": {"name": "r²SCAN", "program": "dft", "known_error": "In our tests on 74 crystals, 83 quadrupole couplings of various elements lay typically 10% from the measured ones, and within 25% four times in five, though small ones can be far off."}, "notes": ["The gradients are for atoms at rest. Vzz is the tensor's principal value of largest size. A coupling is the size of eQVzz/h, for the isotope's tabulated quadrupole moment Q (Stone, IAEA, INDC(NDS)-0833, 2021). A site's number counts its element's sites in the structure's order."], "caution": "Some of these results are doubtful; see the notes after them.", "values": {"sites": {"Y": {"Vzz_1e21_V_per_m2": 6.58, "asymmetry": 0.5}, "Ge1": {"Vzz_1e21_V_per_m2": -14.2, "asymmetry": 0.0, "Vzz_axis": "along c", "isotope": "73Ge", "quadrupole_coupling_size_MHz": 67.2, "highest_NQR_line_MHz": 11.2}, "Ge2": {"Vzz_1e21_V_per_m2": -10.8, "asymmetry": 0.05, "Vzz_axis": "along c", "isotope": "73Ge", "quadrupole_coupling_size_MHz": 51.0, "highest_NQR_line_MHz": 8.51}}}, "structure": {"cell": {"a": 7.229, "c": 4.187}, "sites": [["Y", "4g", 0.1796, 0.6796, 0], ["Ge", "2b", 0, 0, 0.5], ["Ge", "4h", 0.3772, 0.8772, 0.5]], "relaxed_in": "r²SCAN", "starting_structure": "a calculated one from the Alexandria database"}, "ground_state": {"method": "r²SCAN", "program": "dft", "energy_above_hull_meV_per_atom": 79, "magnetic_order": "none"}, "notes_on_the_results": {"notes": ["By Löwdin's projections, Ge1's p orbital along the axis of Vzz holds 1.13 electrons, and the two across it 0.77 each on average; Ge2's p orbital along the axis of Vzz holds 1.15 electrons, and the two across it 0.91 each on average. These counts move charge from anions to cations, so they compare only between sites with like neighbours, and to about 0.03 electron. In our tests such counts followed large changes of a gradient, but not always those of about 10%.", "At Y, a coarser mesh of k-points may change the gradient by up to a quarter, or by 0.04 × 10²¹ V/m² where it is small.", "The remaining notes are on the crystal's structure and ground state.", "The crystal lies 79 meV per atom above another structure of this formula, one from our own calculations in space group Fmmm."]}, "run_times": {"this_property": ["r²SCAN single point with electric field gradients, 2 runs (10 atoms): 9 s (882 k-points) and 15 s (1,792 k-points) on 16 vCPUs (AMD EPYC).", "r²SCAN single point (10 atoms, 400 k-points): 22 s on 4 vCPUs (AMD EPYC).", "Together these used 7.9 vCPU-minutes."]}}